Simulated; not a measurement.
{"formula": "Na2Te", "space_group": "Fm-3m", "property": "an insulator's gap by self-consistent GW, with excitons in the screening", "method": {"name": "QSGW with the vertex, starting from the crystal as relaxed in r²SCAN+rVV10", "program": "VASP 6.6.1; our DFT code", "as_run": ["QSGW with the vertex, by VASP on top of our DFT code's G₀W₀, on the structure that r²SCAN+rVV10 relaxed in our DFT code, without spin–orbit coupling or phonons. Starting from HSE06, the levels and orbitals are iterated in both G and the screening, first plainly and then with the attraction between electrons and holes in the screening."], "by_quantity": ["band gap, least direct gap: QSGW with the vertex"], "in_general": "Quasiparticle self-consistent GW, with a vertex that adds the attraction between electrons and holes to its screening, and so removes most of plain QSGW's excess. A like method missed measured gaps by 0.3 eV on average over 101 crystals (Großmann and colleagues, 2025). Spin–orbit coupling and phonons, which both narrow gaps, are left out. Our DFT code calculates the first step and VASP the further cycles. Our own scripts extrapolate the first step in plane waves and k-points, add the cycles' change, corrected for their coarse mesh, and interpolate onto denser bands."}, "notes": ["QSGW with the vertex, by VASP on top of our DFT code's G₀W₀, on the structure that r²SCAN+rVV10 relaxed in our DFT code, without spin–orbit coupling or phonons. Starting from HSE06, the levels and orbitals are iterated in both G and the screening, first plainly and then with the attraction between electrons and holes in the screening.", "The attraction between electrons and holes makes the electrons screen more strongly, and that is what narrows the gap.", "Spin–orbit coupling on Te can narrow the gap by tenths of an eV or more where its p or d states form a band edge, above all a degenerate one."], "caution": "Some of these results are doubtful; see the notes after them.", "values": {"band_gap_by_QSGW_with_the_vertex_in_eV": 4.18, "least_direct_gap_by_QSGW_with_the_vertex_in_eV": 4.18}, "structure": {"cell": {"a": 7.239}, "sites": [["Na", "8c", 0.25, 0.25, 0.25], ["Te", "4a", 0, 0, 0]], "relaxed_in": "r²SCAN+rVV10", "starting_structure": "a measured one from the Crystallography Open Database"}, "notes_on_the_results": {"notes": ["Band gap by QSGW with the vertex: 4.18 eV, direct, at Γ. Other k-points, in another valley or along a flat band, lie so near an edge in energy that whether the gap is direct is too close to tell.", "Between the two edge states HSE06 gives a gap of 2.93 eV, one step of GW from it gives 4.11, QSGW gives 4.69 and QSGW with the vertex gives 4.18."], "on_the_method": {"caveats": ["The vertex's step is from 16 k-points, with 10 filled bands and 62 empty ones. The numerical error is about ±0.23 eV, its largest part from the wide broadening with which the cycles were run."], "uncertainty_of_the_calculation": {"band gap": "0.23 eV"}}}, "run_times": {"this_calculation": ["Our DFT code, G₀W₀@HSE06 quasiparticle energies with their ground state, 2 runs (3 atoms, 232 bands, 100 eV screening cutoff): 29 s (3×3×3 k-mesh) and 50 s (4×4×4 k-mesh) on 4 vCPUs (AMD EPYC).", "Our DFT code, G₀W₀@r²SCAN quasiparticle energies with their ground state, 4 runs (3 atoms, 2×2×2 k-mesh): from 4 s (232 bands, 100 eV screening cutoff) to 4.0 min (1,740 bands, 400 eV screening cutoff) on 4 vCPUs (AMD EPYC), summing to 5.1 min.", "Our DFT code, r²SCAN+rVV10 single point with band energies (3 atoms, 5×5×5 k-mesh, bands at 3 k-points): 2 s on 4 vCPUs (AMD EPYC)."]}}